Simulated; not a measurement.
{"step": "chain-C6* → CCCCC* + C*", "abbreviations": {"chain-C6": "a chain of bare carbon atoms, C6"}, "face": "Al₃Ta(110)", "about": "Part of a survey of atoms and small clusters of C, B, Si and P, some with N or O, which a precursor or co-reactant might leave in the thermal atomic layer deposition of Al3Ta on itself. The slab was cut from the crystal at rev-vdW-DF2's lattice (a = 3.846, c = 8.550 Å), and is 8.1 Å thick, with its lowest 57% of atoms held and Al outermost. In rev-vdW-DF2 it had the lowest surface energy of 23 endings of 9 low-index faces that aren't polar, each in its smallest cell, at chemical potentials midway between those of the film's equilibria with its two neighbouring solids. In rev-vdW-DF2's tests of this slab with Cl, CO and an adatom, a finer k-mesh than the energies' moved an energy of adsorption by up to 0.01 eV (0.7%), a wider cell (where the site was the same) by 0.01 eV (0.6%), and more held layers by 0.04 eV (2.3%), where the percentages are of those energies' mean size.", "method": "Plane-wave PAW DFT in our DFT code. rev-vdW-DF2 made the structures and vibrations, from starts that learned potentials proposed, and r²SCAN+rVV10, optB88-vdW and RPBE are single points on those structures. optB88-vdW is close kin to rev-vdW-DF2, so their agreement shows little, and RPBE has no dispersion, so it binds large fragments too weakly. A star marks what is adsorbed. Each fragment is alone in its cell on a clean face, where a film that grows is crowded and rough. Energies are electronic, with no zero-point energy unless they say so. The slab is Al66Ta18, with its lowest 48 atoms held, in a cell of 1.40 nm² by 22.5 Å, with a dipole correction. Its k-mesh is 2×2 shifted for structures and 3×3 for energies, which are extrapolated from a Gaussian smearing of 0.2 eV. Each energy had a search for lower electronic states. rev-vdW-DF2's also tested for a magnet, and the other methods have spin only where it found one. Wavenumbers are with the slab held still, so by the reduced mass the stretch of a bond to one of its atoms is too low, by up to about half where that atom is much the lighter. Reactants and products are each at their lowest found, and apart, from runs that aren't among those timed here. Atoms count as bonded within 1.22 times the sum of their covalent radii plus 0.1 Å, and hollows of different stacking aren't told apart.", "search": "The learned potential PET-MAD began 18 scans and 40 guesses with the bonds half made, and refined the lowest, which it also tried at 24 other places. Another learned potential climbed from 32 copies of the lowest tops. DFT tried 3 of the lowest paths, and a lower one may exist. Moves between sites and conformers are taken to be faster than the step. One calculator jumped between all these structures, which is the likely cause of any warning on its trajectory's energy.", "known_errors": ["Against 15 barriers of small molecules on Ru, Rh, Ir and NiAl, derived from measurements (three are those of functionals that match molecular beams, one of them RPBE), the mean absolute error was 0.41 eV (46% of the mean size) in rev-vdW-DF2, 0.50 (55%) in r²SCAN+rVV10, 0.35 (39%) in optB88-vdW and 0.16 (18%) in RPBE. On average rev-vdW-DF2 put the 7 from the gas 0.56 eV (77%) too low, the 5 splittings on the surface 0.29 eV (31%) too low and the 3 recombinations 0.28 eV (22%) too high. In rev-vdW-DF2, 29 differences between them of over 0.2 eV (0.87 on average) were 58% off, and 86% had the right sign. So rev-vdW-DF2 missed our pass mark (0.2 eV and 25%, with differences under 50% off and 85% right in sign). RPBE met it. Trends between faces are barely tested. No measured case had a halogen, a precursor or a large ligand, or was on Mo or a silicide.", "No measured case had B, Si, P, a bare cluster or a C–C scission, and the error in an energy of formation grows with each atom.", "A random 162 steps were searched again on PET-MAD alone, about three times as hard and from another seed. In rev-vdW-DF2 its top was over 0.1 eV lower (about 14% of a typical barrier) in 24, and that much higher in 11. Only 10 of the lower ones were converged saddles that lead to the products, and those were at most 0.5 eV lower.", "As a test of the program alone, VASP made r²SCAN+rVV10 single points on the same structures for 1099 steps of smaller fragments without spin. Its barriers differed from our DFT code's by a mean 0.004 eV (0.6% of their mean size), and by at most 0.03."], "outcome": "The top is a saddle that was converged on DFT's forces, with a negative curvature along its mode. DFT relaxations from its two sides gave the structures before and after it. Those could stop at 0.05 eV/Å, so either may be a shelf and no true minimum.", "top_above_the_reactants_eV": {"rev-vdW-DF2": 1.31, "r²SCAN+rVV10": 1.49, "optB88-vdW": 1.23, "RPBE": 1.49, "range": "0.26 eV, 19% of their mean size (0.26 eV without RPBE)"}, "reaction_energy_eV": {"rev-vdW-DF2": 0.79, "r²SCAN+rVV10": 0.9, "optB88-vdW": 0.72, "RPBE": 0.92, "range": "0.20 eV, 24% of their mean size (0.18 eV without RPBE)", "signs": "agree"}, "rates": {"about": "By transition-state theory, at kT/h over the highest in free energy of the top and the two sides, with no tunnelling, diffusion or count of equivalent paths. Where two fragments meet, a constant is per site, and is to be multiplied by both coverages. The adsorbate's atoms vibrate harmonically on a rigid slab, with imaginary modes and those under 50 cm⁻¹ raised to that, which understates the entropy of what is loosely bound.", "°C": [200, 300, 400], "forward": {"rev-vdW-DF2_zero_point_change_to_the_top_eV": -0.02, "rev-vdW-DF2_prefactor_over_the_top_at_300_°C_per_s": "1.9e+12", "log10_rate_constant_per_s": {"rev-vdW-DF2": [-1.5, 0.9, 2.6], "r²SCAN+rVV10": [-3.4, -0.7, 1.2], "optB88-vdW": [-0.6, 1.6, 3.2], "RPBE": [-3.4, -0.7, 1.3], "range": [2.8, 2.3, 2.0], "range_without_RPBE": [2.8, 2.3, 2.0]}}, "backward": {"rev-vdW-DF2_zero_point_change_to_the_top_eV": 0.0, "rev-vdW-DF2_prefactor_over_the_top_at_300_°C_per_s": "3.8e+12", "log10_rate_constant_per_s": {"rev-vdW-DF2": [7.1, 8.0, 8.7], "r²SCAN+rVV10": [6.3, 7.4, 8.2], "optB88-vdW": [7.2, 8.1, 8.8], "RPBE": [6.5, 7.5, 8.3], "range": [0.9, 0.7, 0.6], "range_without_RPBE": [0.9, 0.7, 0.6]}}}, "in_rev-vdW-DF2": {"apart": {"chain-C6*": "C to 2 Al and 1 Ta (×2); C to 1 Al and 1 Ta (×2); C to 1 Al (×2)", "C*": "C to 3 Al and 1 Ta", "CCCCC*": "C to 2 Al and 1 Ta; C to 1 Al and 1 Ta; C to 1 Al; C to 2 Al; C to 3 Al and 1 Ta"}, "along_the_path": {"before": {"eV_against_the_top_on_the_structures_mesh": -1.25, "parting_C1–C2_Å": 1.39, "bonded": "C to 3 Al and 1 Ta; C to 3 Al; C to 1 Al and 1 Ta (×3); C to 2 Al and 1 Ta"}, "top": {"eV_against_the_top_on_the_structures_mesh": 0.0, "parting_C1–C2_Å": 2.26, "bonded": "C to 3 Al and 1 Ta; C to 2 Al; C to 1 Al; C to 1 Al and 1 Ta (×2); C to 2 Al and 1 Ta"}, "after": {"eV_against_the_top_on_the_structures_mesh": -0.05, "parting_C1–C2_Å": 2.69, "bonded": "C to 3 Al and 1 Ta; C to 2 Al; C to 1 Al; C to 1 Al and 1 Ta (×2); C to 2 Al and 1 Ta"}}, "at_the_top": {"bonds_to_the_slab_Å": {"C1–Al(s)": [1.95, 2.01, 2.27], "C1–Ta(s)": [2.01], "C2–Al(s)": [1.99, 2.19], "C3–Al(s)": [2.18], "C4–Al(s)": [2.02], "C4–Ta(s)": [2.55], "C5–Al(s)": [1.97], "C5–Ta(s)": [2.33], "C6–Al(s)": [1.99, 2.01], "C6–Ta(s)": [2.21]}, "own_bonds_Å": {"C2–C3": 1.3, "C3–C4": 1.41, "C4–C5": 1.43, "C5–C6": 1.43}, "bader_charge_e": -6.56, "bader_charges_e": {"C1": -2.14, "C2": -0.87, "C3": -0.46, "C4": -0.68, "C5": -0.79, "C6": -1.61}, "work_function_eV": {"clean": 4.01, "with_it": 4.35}, "d_band_centre_of_the_bonded_atoms_when_clean_eV": 0.47, "largest_move_of_a_slab_atom_Å": 0.38, "wavenumbers_cm-1": "197i 247 291 333 356 404 421 441 456 482 520 531 592 737 882 1096 1295 1648", "structure_Å": "C1 0.00 0.00 0.08; C2 -1.21 -1.34 1.44; C3 -2.38 -0.79 1.48; C4 -3.13 0.36 1.12; C5 -4.53 0.53 0.88; C6 -5.42 -0.46 0.36; Ta(s) 1.50 -0.21 -1.24; Al(s) -1.30 -0.23 -1.35; Al(s) 0.29 1.99 0.18; Al(s) 0.20 -2.24 0.36; Al(s) -2.52 -2.47 0.10; Ta(s) -3.92 -0.21 -1.24; Al(s) -2.37 1.97 0.16; Al(s) -5.32 2.21 0.22; Al(s) -6.74 -0.18 -1.10; Al(s) -5.24 -2.44 0.14"}}, "run_times": ["a search for a fragment's poses with the learned potential PET-MAD (90 atoms): 560 s on 16 vCPUs (Intel Xeon).", "a search for a step's saddles with the learned potential PET-MAD (90 atoms): 2,083 s on 16 vCPUs (Intel Xeon).", "rev-vdW-DF2 search for a saddle and its ends in our DFT code, with the learned potential PET-MAD choosing the steps (90 atoms): 761 s on 16 vCPUs (AMD EPYC).", "rev-vdW-DF2 relaxation of a slab in our DFT code (84 atoms): 35 s on 16 vCPUs (AMD EPYC).", "rev-vdW-DF2 single point on a slab in our DFT code, with a search for lower electronic states, 3 runs (84 to 90 atoms): 15 to 419 s each on 16 vCPUs (AMD EPYC, Intel Xeon).", "r²SCAN+rVV10 single point on a slab in our DFT code, with a search for lower electronic states, 2 runs (84 to 90 atoms): 89 to 111 s each on 16 vCPUs (AMD EPYC).", "optB88-vdW single point on a slab in our DFT code, with a search for lower electronic states, 2 runs (84 to 90 atoms): 43 to 48 s each on 16 vCPUs (AMD EPYC).", "RPBE single point on a slab in our DFT code, with a search for lower electronic states, 2 runs (84 to 90 atoms): 25 to 37 s each on 16 vCPUs (AMD EPYC).", "searches for saddles and their ends with a learned potential, and not DFT (90 atoms): 11 s on one shared H100.", "rev-vdW-DF2 force constants of an adsorbate by finite differences in our DFT code (90 atoms): 420 s on 16 vCPUs (AMD EPYC)."]}